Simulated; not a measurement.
{"material": "amorphous Ta₀.₉Ga₀.₁O₂.₄ on 4H-SiC", "family": "amorphous insulators on GaN and silicon carbide", "design": {"channel": "4H-SiC", "host": "Ta", "guest": "Ga", "share": 0.1, "nitrogen": 0}, "what": "one periodic stack of amorphous Ta₀.₉Ga₀.₁O₂.₄ and 4H-SiC(0001), with two interfaces", "formula": "Ga3Ta25C120H24O79Si120", "method": "Quenched from the melt with the learned potential PET-MAD, and partly relaxed in r²SCAN with the channel's inner planes held. The barriers use this stack's line-up, HSE06 edges for the channel, and dielectric-dependent PBE0 edges for the vibrating glass. The channel is two mirrored halves, whose backs are capped with hydrogen and face each other across a gap.", "check_against_measurements": {"summary": "Barriers for holes were compared with 18 photoemission values from three groups, mostly of simple oxides on GaN. A change of insulator within one group's values was 0.63 eV off, against 1.03 eV for predicting no change, but among the metal oxides alone it was hardly better than predicting no change. Barriers for electrons failed the same check (1.6 eV off, no better than no change), and oxynitrides, the interface's own dipole and the other properties are unchecked.", "properties": {"barrier for holes": {"bar": "missed, with an error in a change of 0.63 eV, where 0.5 was allowed and predicting no change gives 1.03", "least_change_taken_as_resolved": "0.65 eV"}}, "failed": {"barrier for electrons": "an error in a change of 1.63 eV, against a bar of 0.50 and 1.60 for predicting no change"}}, "known_limit": "Against 12 measured cases on GaN and SiC, ten of this method's conduction edges were within about 0.8 eV, as often high as low. MgO's was about 3 eV too low, and that of an oxide of Al and Ti 1.5 eV too high. So a change in the barrier for electrons between insulators was no better than predicting none.", "caveats": ["By our own rule, a cell is partly crystallised if its cations' strongest Bragg peak is over half a perfect crystal's. Glassy ones have 0.15 to 0.4 of it, and some lie between.", "The hybrid's gaps of these glasses can miss those of real films by about 2 eV either way. Silica's is 9.9 eV against a measured 8.9 (Afanas'ev and Stesmans, 2000), and MgO's barriers on GaN are 2.3 eV for holes and 0.1 for electrons, against a measured 1.2 and 2.8 (Supardan and colleagues, 2019)."], "quench_ps": 13.8, "partly_crystallised": false, "strongest_bragg_peak_of_the_cations": 0.302, "barriers_ev": {"electrons": -0.097, "holes": 2.617}, "r2scan_gap_at_one_k_point_ev": 1.997, "largest_force_left_ev_angstrom": 0.222, "structure_from_learned_potential": {"lattice_angstrom": [[9.228, 5.328, 0.0], [-9.228, 5.328, 0.0], [0.0, 0.0, 46.224]], "sites_fractional": [["Si", 0.0019, 0.5036, 0.5946], ["Si", 0.1682, 0.8345, 0.5937], ["Si", 0.0054, 0.0039, 0.5944], ["Si", 0.1697, 0.3309, 0.5949], ["Si", 0.3355, 0.6684, 0.5917], ["Si", 0.3355, 0.1664, 0.5922], ["Si", 0.5051, 0.5034, 0.5929], ["Si", 0.6685, 0.8338, 0.5923], ["Si", 0.5047, 0.0002, 0.5919], ["Si", 0.6681, 0.3325, 0.592], ["Si", 0.8357, 0.6697, 0.5923], ["Si", 0.8335, 0.1683, 0.5939], ["C", 0.1678, 0.6678, 0.5793], ["C", 0.3358, 0.9999, 0.5797], ["C", 0.1695, 0.1677, 0.579], ["C", 0.3345, 0.4988, 0.5803], ["C", 0.5029, 0.8337, 0.5781], ["C", 0.5014, 0.3343, 0.5795], ["C", 0.6699, 0.6688, 0.5786], ["C", 0.8367, 0.0022, 0.5805], ["C", 0.669, 0.1673, 0.5783], ["C", 0.835, 0.5016, 0.5795], ["C", 0.0023, 0.8362, 0.5795], ["C", 0.0034, 0.3354, 0.5814], ["Si", 0.1664, 0.6667, 0.5387], ["Si", 0.3334, 0.9997, 0.5386], ["Si", 0.1668, 0.1669, 0.5386], ["Si", 0.333, 0.4992, 0.5389], ["Si", 0.5006, 0.8335, 0.538], ["Si", 0.5, 0.3335, 0.5385], ["Si", 0.6673, 0.6671, 0.5382], ["Si", 0.8341, 0.0005, 0.5391], ["Si", 0.6672, 0.1667, 0.5381], ["Si", 0.8338, 0.5004, 0.5386], ["Si", 0.0004, 0.8341, 0.5387], ["Si", 0.0008, 0.3339, 0.5395], ["C", 0.1667, 0.5, 0.5249], ["C", 0.3333, 0.8333, 0.5249], ["C", 0.1667, 1.0, 0.5249], ["C", 0.3333, 0.3333, 0.5249], ["C", 0.5, 0.6667, 0.5249], ["C", 0.5, 0.1667, 0.5249], ["C", 0.6667, 0.5, 0.5249], ["C", 0.8333, 0.8333, 0.5249], ["C", 0.6667, 1.0, 0.5249], ["C", 0.8333, 0.3333, 0.5249], ["C", 0.0, 0.6667, 0.5249], ["C", 0.0, 0.1667, 0.5249], ["Si", 0.1667, 0.5, 0.4839], ["Si", 0.3333, 0.8333, 0.4839], ["Si", 0.1667, 1.0, 0.4839], ["Si", 0.3333, 0.3333, 0.4839], ["Si", 0.5, 0.6667, 0.4839], ["Si", 0.5, 0.1667, 0.4839], ["Si", 0.6667, 0.5, 0.4839], ["Si", 0.8333, 0.8333, 0.4839], ["Si", 0.6667, 1.0, 0.4839], ["Si", 0.8333, 0.3333, 0.4839], ["Si", 0.0, 0.6667, 0.4839], ["Si", 0.0, 0.1667, 0.4839], ["C", 0.1667, 0.6667, 0.4703], ["C", 0.3333, 0.0, 0.4703], ["C", 0.1667, 0.1667, 0.4703], ["C", 0.3333, 0.5, 0.4703], ["C", 0.5, 0.8333, 0.4703], ["C", 0.5, 0.3333, 0.4703], ["C", 0.6667, 0.6667, 0.4703], ["C", 0.8333, 0.0, 0.4703], ["C", 0.6667, 0.1667, 0.4703], ["C", 0.8333, 0.5, 0.4703], ["C", 0.0, 0.8333, 0.4703], ["C", 0.0, 0.3333, 0.4703], ["Si", 0.1667, 0.6667, 0.4294], ["Si", 0.3333, 0.0, 0.4294], ["Si", 0.1667, 0.1667, 0.4294], ["Si", 0.3333, 0.5, 0.4294], ["Si", 0.5, 0.8333, 0.4294], ["Si", 0.5, 0.3333, 0.4294], ["Si", 0.6667, 0.6667, 0.4294], ["Si", 0.8333, 0.0, 0.4294], ["Si", 0.6667, 0.1667, 0.4294], ["Si", 0.8333, 0.5, 0.4294], ["Si", 0.0, 0.8333, 0.4294], ["Si", 0.0, 0.3333, 0.4294], ["C", 1.0, 0.5, 0.4159], ["C", 0.1667, 0.8333, 0.4159], ["C", 0.0, 0.0, 0.4159], ["C", 0.1667, 0.3333, 0.4159], ["C", 0.3333, 0.6667, 0.4159], ["C", 0.3333, 0.1667, 0.4159], ["C", 0.5, 0.5, 0.4159], ["C", 0.6667, 0.8333, 0.4159], ["C", 0.5, 1.0, 0.4159], ["C", 0.6667, 0.3333, 0.4159], ["C", 0.8333, 0.6667, 0.4159], ["C", 0.8333, 0.1667, 0.4159], ["Si", 1.0, 0.5, 0.375], ["Si", 0.1667, 0.8333, 0.375], ["Si", 0.0, 0.0, 0.375], ["Si", 0.1667, 0.3333, 0.375], ["Si", 0.3333, 0.6667, 0.375], ["Si", 0.3333, 0.1667, 0.375], ["Si", 0.5, 0.5, 0.375], ["Si", 0.6667, 0.8333, 0.375], ["Si", 0.5, 1.0, 0.375], ["Si", 0.6667, 0.3333, 0.375], ["Si", 0.8333, 0.6667, 0.375], ["Si", 0.8333, 0.1667, 0.375], ["C", 0.1667, 0.6667, 0.3613], ["C", 0.3333, 0.0, 0.3613], ["C", 0.1667, 0.1667, 0.3613], ["C", 0.3333, 0.5, 0.3613], ["C", 0.5, 0.8333, 0.3613], ["C", 0.5, 0.3333, 0.3613], ["C", 0.6667, 0.6667, 0.3613], ["C", 0.8333, 0.0, 0.3613], ["C", 0.6667, 0.1667, 0.3613], ["C", 0.8333, 0.5, 0.3613], ["C", 0.0, 0.8333, 0.3613], ["C", 0.0, 0.3333, 0.3613], ["H", 0.1667, 0.6667, 0.3382], ["H", 0.3333, 0.0, 0.3382], ["H", 0.1667, 0.1667, 0.3382], ["H", 0.3333, 0.5, 0.3382], ["H", 0.5, 0.8333, 0.3382], ["H", 0.5, 0.3333, 0.3382], ["H", 0.6667, 0.6667, 0.3382], ["H", 0.8333, 0.0, 0.3382], ["H", 0.6667, 0.1667, 0.3382], ["H", 0.8333, 0.5, 0.3382], ["H", 0.0, 0.8333, 0.3382], ["H", 0.0, 0.3333, 0.3382], ["Si", 0.0031, 0.5122, 0.9988], ["Si", 0.167, 0.8354, 0.0021], ["Si", 0.002, 0.0048, 0.0005], ["Si", 0.1649, 0.341, 0.0011], ["Si", 0.3367, 0.6718, 0.0018], ["Si", 0.3338, 0.1673, 0.9986], ["Si", 0.4927, 0.5027, 0.9984], ["Si", 0.6736, 0.8385, 0.9988], ["Si", 0.4989, 0.0048, 0.9991], ["Si", 0.6718, 0.3407, 0.9997], ["Si", 0.832, 0.6723, 0.0002], ["Si", 0.8368, 0.1693, 0.0019], ["C", 0.1689, 0.6702, 0.0146], ["C", 0.3338, 0.0037, 0.014], ["C", 0.1695, 0.1731, 0.0126], ["C", 0.3317, 0.5028, 0.0148], ["C", 0.5053, 0.8405, 0.0125], ["C", 0.5006, 0.3367, 0.0116], ["C", 0.6625, 0.667, 0.013], ["C", 0.8358, 0.0028, 0.0147], ["C", 0.6676, 0.1707, 0.0127], ["C", 0.8353, 0.5063, 0.0133], ["C", 0.0001, 0.8372, 0.0142], ["C", 0.9995, 0.3415, 0.0137], ["Si", 0.1666, 0.6666, 0.0549], ["Si", 0.3336, 0.0008, 0.0546], ["Si", 0.1674, 0.1677, 0.0541], ["Si", 0.3332, 0.5003, 0.0549], ["Si", 0.5015, 0.835, 0.054], ["Si", 0.5001, 0.3341, 0.0536], ["Si", 0.6655, 0.6665, 0.054], ["Si", 0.8335, 0.9998, 0.0548], ["Si", 0.6664, 0.1672, 0.0542], ["Si", 0.8338, 0.5011, 0.0543], ["Si", 0.9997, 0.8339, 0.0547], ["Si", 0.0001, 0.3354, 0.0545], ["C", 0.1667, 0.5, 0.068], ["C", 0.3333, 0.8333, 0.068], ["C", 0.1667, 1.0, 0.068], ["C", 0.3333, 0.3333, 0.068], ["C", 0.5, 0.6667, 0.068], ["C", 0.5, 0.1667, 0.068], ["C", 0.6667, 0.5, 0.068], ["C", 0.8333, 0.8333, 0.068], ["C", 0.6667, 1.0, 0.068], ["C", 0.8333, 0.3333, 0.068], ["C", 0.0, 0.6667, 0.068], ["C", 0.0, 0.1667, 0.068], ["Si", 0.1667, 0.5, 0.1089], ["Si", 0.3333, 0.8333, 0.1089], ["Si", 0.1667, 1.0, 0.1089], ["Si", 0.3333, 0.3333, 0.1089], ["Si", 0.5, 0.6667, 0.1089], ["Si", 0.5, 0.1667, 0.1089], ["Si", 0.6667, 0.5, 0.1089], ["Si", 0.8333, 0.8333, 0.1089], ["Si", 0.6667, 1.0, 0.1089], ["Si", 0.8333, 0.3333, 0.1089], ["Si", 0.0, 0.6667, 0.1089], ["Si", 0.0, 0.1667, 0.1089], ["C", 0.1667, 0.6667, 0.1226], ["C", 0.3333, 0.0, 0.1226], ["C", 0.1667, 0.1667, 0.1226], ["C", 0.3333, 0.5, 0.1226], ["C", 0.5, 0.8333, 0.1226], ["C", 0.5, 0.3333, 0.1226], ["C", 0.6667, 0.6667, 0.1226], ["C", 0.8333, 0.0, 0.1226], ["C", 0.6667, 0.1667, 0.1226], ["C", 0.8333, 0.5, 0.1226], ["C", 0.0, 0.8333, 0.1226], ["C", 0.0, 0.3333, 0.1226], ["Si", 0.1667, 0.6667, 0.1634], ["Si", 0.3333, 0.0, 0.1634], ["Si", 0.1667, 0.1667, 0.1634], ["Si", 0.3333, 0.5, 0.1634], ["Si", 0.5, 0.8333, 0.1634], ["Si", 0.5, 0.3333, 0.1634], ["Si", 0.6667, 0.6667, 0.1634], ["Si", 0.8333, 0.0, 0.1634], ["Si", 0.6667, 0.1667, 0.1634], ["Si", 0.8333, 0.5, 0.1634], ["Si", 0.0, 0.8333, 0.1634], ["Si", 0.0, 0.3333, 0.1634], ["C", 1.0, 0.5, 0.1769], ["C", 0.1667, 0.8333, 0.1769], ["C", 0.0, 0.0, 0.1769], ["C", 0.1667, 0.3333, 0.1769], ["C", 0.3333, 0.6667, 0.1769], ["C", 0.3333, 0.1667, 0.1769], ["C", 0.5, 0.5, 0.1769], ["C", 0.6667, 0.8333, 0.1769], ["C", 0.5, 1.0, 0.1769], ["C", 0.6667, 0.3333, 0.1769], ["C", 0.8333, 0.6667, 0.1769], ["C", 0.8333, 0.1667, 0.1769], ["Si", 1.0, 0.5, 0.2179], ["Si", 0.1667, 0.8333, 0.2179], ["Si", 0.0, 0.0, 0.2179], ["Si", 0.1667, 0.3333, 0.2179], ["Si", 0.3333, 0.6667, 0.2179], ["Si", 0.3333, 0.1667, 0.2179], ["Si", 0.5, 0.5, 0.2179], ["Si", 0.6667, 0.8333, 0.2179], ["Si", 0.5, 1.0, 0.2179], ["Si", 0.6667, 0.3333, 0.2179], ["Si", 0.8333, 0.6667, 0.2179], ["Si", 0.8333, 0.1667, 0.2179], ["C", 0.1667, 0.6667, 0.2315], ["C", 0.3333, 0.0, 0.2315], ["C", 0.1667, 0.1667, 0.2315], ["C", 0.3333, 0.5, 0.2315], ["C", 0.5, 0.8333, 0.2315], ["C", 0.5, 0.3333, 0.2315], ["C", 0.6667, 0.6667, 0.2315], ["C", 0.8333, 0.0, 0.2315], ["C", 0.6667, 0.1667, 0.2315], ["C", 0.8333, 0.5, 0.2315], ["C", 0.0, 0.8333, 0.2315], ["C", 0.0, 0.3333, 0.2315], ["H", 0.1667, 0.6667, 0.2547], ["H", 0.3333, 0.0, 0.2547], ["H", 0.1667, 0.1667, 0.2547], ["H", 0.3333, 0.5, 0.2547], ["H", 0.5, 0.8333, 0.2547], ["H", 0.5, 0.3333, 0.2547], ["H", 0.6667, 0.6667, 0.2547], ["H", 0.8333, 0.0, 0.2547], ["H", 0.6667, 0.1667, 0.2547], ["H", 0.8333, 0.5, 0.2547], ["H", 0.0, 0.8333, 0.2547], ["H", 0.0, 0.3333, 0.2547], ["O", 0.1796, 0.3249, 0.9148], ["O", 0.849, 0.4749, 0.8263], ["Ta", 0.3174, 0.9868, 0.7529], ["O", 0.2824, 0.8854, 0.9181], ["O", 0.8601, 0.6696, 0.7778], ["O", 0.4919, 0.4417, 0.8616], ["O", 0.692, 0.3558, 0.9639], ["O", 0.514, 0.1705, 0.6745], ["O", 0.9369, 0.9257, 0.741], ["O", 0.2084, 0.3051, 0.8562], ["O", 0.3438, 0.1828, 0.9039], ["Ta", 0.9654, 0.8513, 0.7048], ["O", 0.8921, 0.4817, 0.7409], ["O", 0.0745, 0.8142, 0.8105], ["Ta", 0.2271, 0.4144, 0.8223], ["O", 0.3432, 0.8241, 0.6757], ["O", 0.8385, 0.6766, 0.6285], ["O", 0.6796, 0.5202, 0.6765], ["O", 0.5299, 0.5214, 0.6277], ["Ta", 0.2031, 0.7482, 0.8167], ["O", 0.0023, 0.0079, 0.9652], ["O", 0.1778, 0.3116, 0.6306], ["Ta", 0.1964, 0.1681, 0.6532], ["O", 0.3215, 0.8724, 0.7853], ["O", 0.8156, 0.0666, 0.8348], ["O", 0.3297, 0.1621, 0.6282], ["Ta", 0.6662, 0.6591, 0.6554], ["O", 0.3331, 0.3865, 0.7936], ["O", 0.2845, 0.6079, 0.8252], ["Ta", 0.8582, 0.8447, 0.9387], ["O", 0.7849, 0.6565, 0.7252], ["Ta", 0.9327, 0.5443, 0.8642], ["Ta", 0.9804, 0.209, 0.9347], ["Ta", 0.3341, 0.3357, 0.8878], ["O", 0.8046, 0.2896, 0.7892], ["O", 0.1671, 0.8242, 0.9672], ["Ta", 0.8817, 0.4938, 0.7819], ["O", 0.4977, 0.133, 0.7776], ["Ta", 0.3986, 0.0692, 0.9329], ["Ta", 0.4189, 0.2683, 0.784], ["O", 0.8187, 0.1727, 0.629], ["Ta", 0.8421, 0.2532, 0.8287], ["O", 0.3579, 0.1901, 0.742], ["O", 0.486, 0.0155, 0.964], ["Ga", 0.4417, 0.3352, 0.7126], ["O", 0.3344, 0.1512, 0.963], ["O", 0.6376, 0.7346, 0.7826], ["O", 0.0092, 0.5408, 0.9634], ["Ta", 0.6882, 0.1984, 0.655], ["Ta", 0.7982, 0.4806, 0.7051], ["O", 0.6469, 0.7475, 0.8482], ["O", 0.201, 0.0598, 0.7817], ["Ta", 0.7058, 0.8747, 0.8164], ["O", 0.8225, 0.8217, 0.6788], ["O", 0.4334, 0.5297, 0.9065], ["O", 0.6607, 0.4618, 0.9063], ["O", 0.4147, 0.2009, 0.821], ["O", 0.7125, 0.7497, 0.9097], ["O", 0.0279, 0.0234, 0.6294], ["Ta", 0.4853, 0.8198, 0.6534], ["O", 0.8224, 0.6438, 0.8649], ["O", 0.5769, 0.9383, 0.807], ["O", 0.9118, 0.0332, 0.917], ["O", 0.3472, 0.9117, 0.8402], ["O", 0.1539, 0.3538, 0.9649], ["O", 0.351, 0.684, 0.6266], ["Ta", 0.649, 0.6153, 0.8794], ["O", 0.6648, 0.3166, 0.627], ["O", 0.7056, 0.8455, 0.9643], ["O", 0.5875, 0.1816, 0.9159], ["O", 0.836, 0.689, 0.9653], ["Ga", 0.0094, 0.6781, 0.6468], ["O", 0.9995, 0.8013, 0.9218], ["O", 0.041, 0.319, 0.8113], ["O", 0.9298, 0.3603, 0.8633], ["Ta", 0.3084, 0.5169, 0.9389], ["O", 0.1105, 0.0117, 0.6845], ["Ta", 0.6559, 0.6048, 0.7577], ["O", 0.3201, 0.2936, 0.6825], ["O", 0.659, 0.8207, 0.6278], ["O", 0.6209, 0.3539, 0.7203], ["O", 0.8783, 0.2873, 0.9186], ["O", 0.4541, 0.4965, 0.9638], ["O", 0.6426, 0.1777, 0.8404], ["O", 0.442, 0.9657, 0.7292], ["O", 0.819, 0.3467, 0.6806], ["O", 0.1261, 0.8564, 0.7406], ["Ta", 0.7455, 0.3679, 0.925], ["O", 0.9752, 0.6796, 0.6863], ["O", 0.3385, 0.6643, 0.9668], ["Ta", 0.1047, 0.7042, 0.9334], ["O", 0.207, 0.6004, 0.9202], ["O", 0.4846, 0.4965, 0.737], ["Ga", 0.4619, 0.0021, 0.6918], ["O", 0.6325, 0.0067, 0.6747], ["O", 0.5276, 0.6913, 0.6748], ["Ta", 0.4872, 0.0558, 0.8169], ["O", 0.1168, 0.6785, 0.8563], ["O", 0.857, 0.1682, 0.9672], ["O", 0.1588, 0.8316, 0.6288], ["O", 0.8959, 0.9367, 0.8006], ["O", 0.9322, 0.5404, 0.9074], ["O", 0.5197, 0.9961, 0.6271], ["Ta", 0.0119, 0.8937, 0.7777], ["O", 0.6167, 0.4323, 0.7802], ["O", 0.0764, 0.5845, 0.7895], ["O", 0.9987, 0.5185, 0.6296]]}, "structure_after_r2scan": {"lattice_angstrom": [[9.228, 5.328, 0.0], [-9.228, 5.328, 0.0], [0.0, 0.0, 46.224]], "sites_fractional": [["Si", 0.9972, 0.5001, 0.5947], ["Si", 0.1619, 0.8294, 0.5941], ["Si", 0.9989, 0.9985, 0.5937], ["Si", 0.1643, 0.327, 0.5943], ["Si", 0.3306, 0.6648, 0.5912], ["Si", 0.3303, 0.1627, 0.5921], ["Si", 0.4994, 0.4987, 0.5921], ["Si", 0.6634, 0.8296, 0.5923], ["Si", 0.4998, 0.9961, 0.5917], ["Si", 0.663, 0.3284, 0.5919], ["Si", 0.8302, 0.6655, 0.5923], ["Si", 0.8285, 0.1646, 0.5941], ["C", 0.1633, 0.6644, 0.5794], ["C", 0.331, 0.9961, 0.5802], ["C", 0.1647, 0.1638, 0.5789], ["C", 0.3297, 0.4955, 0.58], ["C", 0.4987, 0.8304, 0.5781], ["C", 0.4969, 0.3304, 0.5794], ["C", 0.6654, 0.6653, 0.5785], ["C", 0.8316, 0.9988, 0.5806], ["C", 0.6647, 0.1639, 0.5784], ["C", 0.8303, 0.4979, 0.5797], ["C", 0.9975, 0.8319, 0.5796], ["C", 0.9987, 0.3319, 0.5816], ["Si", 0.1656, 0.6662, 0.5387], ["Si", 0.3325, 0.9989, 0.5387], ["Si", 0.1661, 0.1662, 0.5384], ["Si", 0.3321, 0.4985, 0.5387], ["Si", 0.5001, 0.8331, 0.5379], ["Si", 0.4993, 0.3327, 0.5384], ["Si", 0.6668, 0.6666, 0.5381], ["Si", 0.8331, 0.9999, 0.539], ["Si", 0.6666, 0.1661, 0.5381], ["Si", 0.833, 0.4997, 0.5387], ["Si", 0.9996, 0.8332, 0.5387], ["Si", 0.9999, 0.3333, 0.5394], ["C", 0.1667, 0.5, 0.5249], ["C", 0.3333, 0.8333, 0.5249], ["C", 0.1667, 1.0, 0.5249], ["C", 0.3333, 0.3333, 0.5249], ["C", 0.5, 0.6667, 0.5249], ["C", 0.5, 0.1667, 0.5249], ["C", 0.6667, 0.5, 0.5249], ["C", 0.8333, 0.8333, 0.5249], ["C", 0.6667, 1.0, 0.5249], ["C", 0.8333, 0.3333, 0.5249], ["C", 0.0, 0.6667, 0.5249], ["C", 0.0, 0.1667, 0.5249], ["Si", 0.1667, 0.5, 0.4839], ["Si", 0.3333, 0.8333, 0.4839], ["Si", 0.1667, 1.0, 0.4839], ["Si", 0.3333, 0.3333, 0.4839], ["Si", 0.5, 0.6667, 0.4839], ["Si", 0.5, 0.1667, 0.4839], ["Si", 0.6667, 0.5, 0.4839], ["Si", 0.8333, 0.8333, 0.4839], ["Si", 0.6667, 1.0, 0.4839], ["Si", 0.8333, 0.3333, 0.4839], ["Si", 0.0, 0.6667, 0.4839], ["Si", 0.0, 0.1667, 0.4839], ["C", 0.1667, 0.6667, 0.4703], ["C", 0.3333, 0.0, 0.4703], ["C", 0.1667, 0.1667, 0.4703], ["C", 0.3333, 0.5, 0.4703], ["C", 0.5, 0.8333, 0.4703], ["C", 0.5, 0.3333, 0.4703], ["C", 0.6667, 0.6667, 0.4703], ["C", 0.8333, 0.0, 0.4703], ["C", 0.6667, 0.1667, 0.4703], ["C", 0.8333, 0.5, 0.4703], ["C", 0.0, 0.8333, 0.4703], ["C", 0.0, 0.3333, 0.4703], ["Si", 0.1667, 0.6667, 0.4294], ["Si", 0.3333, 0.0, 0.4294], ["Si", 0.1667, 0.1667, 0.4294], ["Si", 0.3333, 0.5, 0.4294], ["Si", 0.5, 0.8333, 0.4294], ["Si", 0.5, 0.3333, 0.4294], ["Si", 0.6667, 0.6667, 0.4294], ["Si", 0.8333, 0.0, 0.4294], ["Si", 0.6667, 0.1667, 0.4294], ["Si", 0.8333, 0.5, 0.4294], ["Si", 0.0, 0.8333, 0.4294], ["Si", 0.0, 0.3333, 0.4294], ["C", 1.0, 0.5, 0.4159], ["C", 0.1667, 0.8333, 0.4159], ["C", 0.0, 0.0, 0.4159], ["C", 0.1667, 0.3333, 0.4159], ["C", 0.3333, 0.6667, 0.4159], ["C", 0.3333, 0.1667, 0.4159], ["C", 0.5, 0.5, 0.4159], ["C", 0.6667, 0.8333, 0.4159], ["C", 0.5, 1.0, 0.4159], ["C", 0.6667, 0.3333, 0.4159], ["C", 0.8333, 0.6667, 0.4159], ["C", 0.8333, 0.1667, 0.4159], ["Si", 1.0, 0.5, 0.375], ["Si", 0.1667, 0.8333, 0.375], ["Si", 0.0, 0.0, 0.375], ["Si", 0.1667, 0.3333, 0.375], ["Si", 0.3333, 0.6667, 0.375], ["Si", 0.3333, 0.1667, 0.375], ["Si", 0.5, 0.5, 0.375], ["Si", 0.6667, 0.8333, 0.375], ["Si", 0.5, 1.0, 0.375], ["Si", 0.6667, 0.3333, 0.375], ["Si", 0.8333, 0.6667, 0.375], ["Si", 0.8333, 0.1667, 0.375], ["C", 0.1667, 0.6667, 0.3613], ["C", 0.3333, 0.0, 0.3613], ["C", 0.1667, 0.1667, 0.3613], ["C", 0.3333, 0.5, 0.3613], ["C", 0.5, 0.8333, 0.3613], ["C", 0.5, 0.3333, 0.3613], ["C", 0.6667, 0.6667, 0.3613], ["C", 0.8333, 0.0, 0.3613], ["C", 0.6667, 0.1667, 0.3613], ["C", 0.8333, 0.5, 0.3613], ["C", 0.0, 0.8333, 0.3613], ["C", 0.0, 0.3333, 0.3613], ["H", 0.1667, 0.6667, 0.3382], ["H", 0.3333, 0.0, 0.3382], ["H", 0.1667, 0.1667, 0.3382], ["H", 0.3333, 0.5, 0.3382], ["H", 0.5, 0.8333, 0.3382], ["H", 0.5, 0.3333, 0.3382], ["H", 0.6667, 0.6667, 0.3382], ["H", 0.8333, 0.0, 0.3382], ["H", 0.6667, 0.1667, 0.3382], ["H", 0.8333, 0.5, 0.3382], ["H", 0.0, 0.8333, 0.3382], ["H", 0.0, 0.3333, 0.3382], ["Si", 0.0056, 0.5101, 0.9993], ["Si", 0.1682, 0.8333, 0.0013], ["Si", 0.0023, 0.0036, 0.0004], ["Si", 0.1661, 0.3379, 0.0019], ["Si", 0.3371, 0.6685, 0.0016], ["Si", 0.3355, 0.1644, 0.9983], ["Si", 0.4947, 0.5004, 0.9986], ["Si", 0.6744, 0.8356, 0.9989], ["Si", 0.4996, 0.0008, 0.9995], ["Si", 0.6748, 0.3381, 0.9982], ["Si", 0.8327, 0.6693, 0.0004], ["Si", 0.8364, 0.1659, 0.0019], ["C", 0.1707, 0.6693, 0.0146], ["C", 0.3345, 0.0012, 0.0139], ["C", 0.1708, 0.1704, 0.0125], ["C", 0.333, 0.5005, 0.0149], ["C", 0.5057, 0.837, 0.0124], ["C", 0.5032, 0.3347, 0.0107], ["C", 0.6637, 0.6649, 0.0131], ["C", 0.8361, 0.0004, 0.0148], ["C", 0.6682, 0.1686, 0.0124], ["C", 0.836, 0.5034, 0.0129], ["C", 0.0014, 0.836, 0.0136], ["C", 0.9999, 0.3385, 0.0138], ["Si", 0.1671, 0.6666, 0.0548], ["Si", 0.3335, 0.0002, 0.0545], ["Si", 0.1676, 0.167, 0.0542], ["Si", 0.3334, 0.5, 0.055], ["Si", 0.5015, 0.8342, 0.054], ["Si", 0.5009, 0.3336, 0.0534], ["Si", 0.6655, 0.666, 0.054], ["Si", 0.8335, 0.9992, 0.0548], ["Si", 0.6665, 0.1671, 0.054], ["Si", 0.8336, 0.5003, 0.0541], ["Si", 1.0, 0.8339, 0.0545], ["Si", 1.0, 0.335, 0.0546], ["C", 0.1667, 0.5, 0.068], ["C", 0.3333, 0.8333, 0.068], ["C", 0.1667, 1.0, 0.068], ["C", 0.3333, 0.3333, 0.068], ["C", 0.5, 0.6667, 0.068], ["C", 0.5, 0.1667, 0.068], ["C", 0.6667, 0.5, 0.068], ["C", 0.8333, 0.8333, 0.068], ["C", 0.6667, 1.0, 0.068], ["C", 0.8333, 0.3333, 0.068], ["C", 0.0, 0.6667, 0.068], ["C", 0.0, 0.1667, 0.068], ["Si", 0.1667, 0.5, 0.1089], ["Si", 0.3333, 0.8333, 0.1089], ["Si", 0.1667, 1.0, 0.1089], ["Si", 0.3333, 0.3333, 0.1089], ["Si", 0.5, 0.6667, 0.1089], ["Si", 0.5, 0.1667, 0.1089], ["Si", 0.6667, 0.5, 0.1089], ["Si", 0.8333, 0.8333, 0.1089], ["Si", 0.6667, 1.0, 0.1089], ["Si", 0.8333, 0.3333, 0.1089], ["Si", 0.0, 0.6667, 0.1089], ["Si", 0.0, 0.1667, 0.1089], ["C", 0.1667, 0.6667, 0.1226], ["C", 0.3333, 0.0, 0.1226], ["C", 0.1667, 0.1667, 0.1226], ["C", 0.3333, 0.5, 0.1226], ["C", 0.5, 0.8333, 0.1226], ["C", 0.5, 0.3333, 0.1226], ["C", 0.6667, 0.6667, 0.1226], ["C", 0.8333, 0.0, 0.1226], ["C", 0.6667, 0.1667, 0.1226], ["C", 0.8333, 0.5, 0.1226], ["C", 0.0, 0.8333, 0.1226], ["C", 0.0, 0.3333, 0.1226], ["Si", 0.1667, 0.6667, 0.1634], ["Si", 0.3333, 0.0, 0.1634], ["Si", 0.1667, 0.1667, 0.1634], ["Si", 0.3333, 0.5, 0.1634], ["Si", 0.5, 0.8333, 0.1634], ["Si", 0.5, 0.3333, 0.1634], ["Si", 0.6667, 0.6667, 0.1634], ["Si", 0.8333, 0.0, 0.1634], ["Si", 0.6667, 0.1667, 0.1634], ["Si", 0.8333, 0.5, 0.1634], ["Si", 0.0, 0.8333, 0.1634], ["Si", 0.0, 0.3333, 0.1634], ["C", 1.0, 0.5, 0.1769], ["C", 0.1667, 0.8333, 0.1769], ["C", 0.0, 0.0, 0.1769], ["C", 0.1667, 0.3333, 0.1769], ["C", 0.3333, 0.6667, 0.1769], ["C", 0.3333, 0.1667, 0.1769], ["C", 0.5, 0.5, 0.1769], ["C", 0.6667, 0.8333, 0.1769], ["C", 0.5, 1.0, 0.1769], ["C", 0.6667, 0.3333, 0.1769], ["C", 0.8333, 0.6667, 0.1769], ["C", 0.8333, 0.1667, 0.1769], ["Si", 1.0, 0.5, 0.2179], ["Si", 0.1667, 0.8333, 0.2179], ["Si", 0.0, 0.0, 0.2179], ["Si", 0.1667, 0.3333, 0.2179], ["Si", 0.3333, 0.6667, 0.2179], ["Si", 0.3333, 0.1667, 0.2179], ["Si", 0.5, 0.5, 0.2179], ["Si", 0.6667, 0.8333, 0.2179], ["Si", 0.5, 1.0, 0.2179], ["Si", 0.6667, 0.3333, 0.2179], ["Si", 0.8333, 0.6667, 0.2179], ["Si", 0.8333, 0.1667, 0.2179], ["C", 0.1667, 0.6667, 0.2315], ["C", 0.3333, 0.0, 0.2315], ["C", 0.1667, 0.1667, 0.2315], ["C", 0.3333, 0.5, 0.2315], ["C", 0.5, 0.8333, 0.2315], ["C", 0.5, 0.3333, 0.2315], ["C", 0.6667, 0.6667, 0.2315], ["C", 0.8333, 0.0, 0.2315], ["C", 0.6667, 0.1667, 0.2315], ["C", 0.8333, 0.5, 0.2315], ["C", 0.0, 0.8333, 0.2315], ["C", 0.0, 0.3333, 0.2315], ["H", 0.1667, 0.6667, 0.2547], ["H", 0.3333, 0.0, 0.2547], ["H", 0.1667, 0.1667, 0.2547], ["H", 0.3333, 0.5, 0.2547], ["H", 0.5, 0.8333, 0.2547], ["H", 0.5, 0.3333, 0.2547], ["H", 0.6667, 0.6667, 0.2547], ["H", 0.8333, 0.0, 0.2547], ["H", 0.6667, 0.1667, 0.2547], ["H", 0.8333, 0.5, 0.2547], ["H", 0.0, 0.8333, 0.2547], ["H", 0.0, 0.3333, 0.2547], ["O", 0.1826, 0.3037, 0.9166], ["O", 0.7998, 0.4401, 0.829], ["Ta", 0.2718, 0.9504, 0.7541], ["O", 0.2837, 0.8705, 0.9172], ["O", 0.8112, 0.6322, 0.7797], ["O", 0.4867, 0.4217, 0.8616], ["O", 0.7018, 0.3486, 0.9619], ["O", 0.4941, 0.1533, 0.673], ["O", 0.9002, 0.897, 0.7417], ["O", 0.199, 0.293, 0.8573], ["O", 0.3423, 0.1629, 0.9033], ["Ta", 0.9439, 0.8327, 0.7051], ["O", 0.8419, 0.4436, 0.7432], ["O", 0.0272, 0.7771, 0.8109], ["Ta", 0.1819, 0.3869, 0.8243], ["O", 0.3292, 0.8113, 0.6753], ["O", 0.828, 0.6701, 0.6287], ["O", 0.6616, 0.5047, 0.6755], ["O", 0.518, 0.5117, 0.6271], ["Ta", 0.1494, 0.7055, 0.8193], ["O", 0.0015, 0.0123, 0.9644], ["O", 0.1673, 0.3026, 0.6302], ["Ta", 0.1786, 0.1555, 0.6521], ["O", 0.274, 0.8364, 0.7864], ["O", 0.7638, 0.0386, 0.8365], ["O", 0.3181, 0.1563, 0.6283], ["Ta", 0.6518, 0.6471, 0.6547], ["O", 0.2583, 0.3323, 0.7932], ["O", 0.2557, 0.5834, 0.8243], ["Ta", 0.854, 0.8316, 0.9383], ["O", 0.7437, 0.6261, 0.7265], ["Ta", 0.8661, 0.5185, 0.868], ["Ta", 0.9853, 0.1841, 0.9373], ["Ta", 0.328, 0.3138, 0.8877], ["O", 0.7529, 0.2527, 0.7933], ["O", 0.1711, 0.8251, 0.9663], ["Ta", 0.8325, 0.4563, 0.7837], ["O", 0.4465, 0.0987, 0.7786], ["Ta", 0.3957, 0.0524, 0.9337], ["Ta", 0.3662, 0.2348, 0.7845], ["O", 0.8097, 0.1657, 0.6294], ["Ta", 0.7783, 0.2258, 0.8341], ["O", 0.3127, 0.1605, 0.7432], ["O", 0.4856, 0.0033, 0.9642], ["Ga", 0.3989, 0.3083, 0.7146], ["O", 0.3364, 0.1453, 0.9626], ["O", 0.5965, 0.7069, 0.7834], ["O", 0.0177, 0.5402, 0.964], ["Ta", 0.6726, 0.1854, 0.6546], ["Ta", 0.761, 0.4579, 0.7059], ["O", 0.5994, 0.7279, 0.85], ["O", 0.1535, 0.0216, 0.7819], ["Ta", 0.6625, 0.8532, 0.8172], ["O", 0.8012, 0.8059, 0.6796], ["O", 0.4304, 0.5095, 0.9061], ["O", 0.6889, 0.449, 0.8986], ["O", 0.3596, 0.1624, 0.8215], ["O", 0.7043, 0.7254, 0.9106], ["O", 0.0143, 0.0118, 0.6292], ["Ta", 0.474, 0.8103, 0.6535], ["O", 0.8013, 0.6541, 0.8603], ["O", 0.5302, 0.909, 0.8069], ["O", 0.9056, 0.0161, 0.9159], ["O", 0.2902, 0.8713, 0.8417], ["O", 0.1555, 0.3465, 0.9657], ["O", 0.3426, 0.678, 0.6263], ["Ta", 0.6258, 0.6076, 0.8779], ["O", 0.6547, 0.3083, 0.6271], ["O", 0.7063, 0.8397, 0.9642], ["O", 0.5855, 0.1627, 0.9165], ["O", 0.8356, 0.6826, 0.9654], ["Ga", 0.9965, 0.6682, 0.6473], ["O", 0.9993, 0.7954, 0.922], ["O", 0.9875, 0.3044, 0.8239], ["O", 0.8142, 0.3142, 0.8725], ["Ta", 0.3074, 0.5042, 0.9396], ["O", 0.0887, 0.99, 0.6854], ["Ta", 0.6138, 0.5763, 0.7588], ["O", 0.2878, 0.2738, 0.6835], ["O", 0.6501, 0.8127, 0.628], ["O", 0.5795, 0.328, 0.719], ["O", 0.8996, 0.2819, 0.9207], ["O", 0.4577, 0.4935, 0.9638], ["O", 0.5752, 0.1294, 0.8428], ["O", 0.3974, 0.9445, 0.7285], ["O", 0.7942, 0.3305, 0.6821], ["O", 0.081, 0.8173, 0.7418], ["Ta", 0.755, 0.3424, 0.923], ["O", 0.9506, 0.6612, 0.6872], ["O", 0.3375, 0.656, 0.9665], ["Ta", 0.1064, 0.6926, 0.9332], ["O", 0.2105, 0.5871, 0.9199], ["O", 0.4403, 0.4674, 0.7387], ["Ga", 0.4444, 0.9896, 0.6918], ["O", 0.6177, 0.9954, 0.6758], ["O", 0.5115, 0.677, 0.6741], ["Ta", 0.4267, 0.0143, 0.8177], ["O", 0.0583, 0.6195, 0.8557], ["O", 0.8523, 0.1576, 0.9673], ["O", 0.1467, 0.8227, 0.6293], ["O", 0.8521, 0.9099, 0.801], ["O", 0.943, 0.5381, 0.9094], ["O", 0.514, 0.9894, 0.6271], ["Ta", 0.9637, 0.8586, 0.7785], ["O", 0.5635, 0.3993, 0.7816], ["O", 0.0268, 0.5427, 0.7912], ["O", 0.9908, 0.5122, 0.6298]]}, "definitions": "The barrier for holes is the channel's valence edge less the insulator's, and that for electrons is the insulator's conduction edge less the channel's. By our own rule, the glass's valence edge passes over one filled level for every 20 anions, which in oxides usually puts it 0.2 to 0.7 eV under the highest, and with nitrogen can put it further. Its conduction edge passes over up to as many empty levels that are spread over fewer than ten atoms.", "run_times": ["r²SCAN and HSE06 on the channel's crystal (8 atoms): 8 s on 16 vCPUs (Intel Xeon).", "melt, quench and vibrations of the glass with PET-MAD, 6 runs (102 atoms): 1,835 to 2,426 s each on 4 vCPUs (AMD EPYC).", "r²SCAN relaxation of the glass in the DFT code, 6 runs (102 atoms): 229 to 603 s each on 16 vCPUs (AMD EPYC).", "levels of the glass in the DFT code, once with HSE06 and twice with dielectric-dependent PBE0, 6 runs (102 atoms): 253 to 460 s each on 16 vCPUs (AMD EPYC, Intel Xeon).", "melt and quench of the insulator on the channel with PET-MAD, 10 runs (275 atoms): 1,042 to 1,812 s each on 16 vCPUs (AMD EPYC).", "r²SCAN relaxation of the stack in the DFT code, 10 runs (371 atoms): 186 to 407 s each on 16 vCPUs (AMD EPYC, Intel Xeon)."]}